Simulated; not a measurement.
{"series": "Substitutional Cr at the 30° Shockley partial in diamond-cubic elements", "what_changes": "the host", "about": "These values are gathered from the members' own records, and the series may have further members that aren't given here. A pair of members is compared in the methods that have both. The methods disagree on it if two put it in opposite orders, each by more than any stated margin, and it's otherwise too close to tell if one is within that margin. Signs are counted likewise. A percentage is null where the mean size is within the margin. Agreement between methods doesn't show that they're right.", "quantities": [{"quantity": "the binding energy at the best place found, with the Fermi level at mid-gap unless a note says otherwise, in eV (positive for attraction)", "methods_and_checks": ["Plane-wave PAW DFT, on periodic arrays of dislocations 1 to 4 nm apart. r²SCAN relaxed the structures, and the other methods are single points. This kind of calculation missed its small check against measurements. In Si, r²SCAN binds neutral O 44% and neutral B 90% more strongly than measured, and neutral Au 53% more weakly, though measurements average over sites. A weaker check of sites, mostly against images of nitride alloys, passed with 9 of 10: in eight cases in GaN, AlN and diamond (four from one experiment) r²SCAN puts the solute on the observed side of the core, as its size alone would, and in GaN it picks the dislocation that gathers more Al, but not the one that gathers more Mg. Binding energies in other hosts, and the charge levels, are unchecked."], "members": [{"member": "Si", "note": "Its charge is −1 at the core and 0 in the perfect crystal.", "r²SCAN": 0.53, "HSE06": 0.62, "dielectric-dependent r²SCAN hybrid": 0.59}, {"member": "Ge", "note": "Its charge is −1 at the core and −1 in the perfect crystal. Its record lists doubts.", "r²SCAN": 0.79, "HSE06": 0.89, "dielectric-dependent r²SCAN hybrid": 0.82}], "agreement": {"margin": 0.03, "all methods": {"on_each_member's_sign": {"agree": 2, "disagree": 0}, "on_each_pair's_order": {"agree": 1, "disagree": 0}}, "HSE06 against r²SCAN": {"on_each_member's_sign": {"agree": 2, "disagree": 0}, "on_each_pair's_order": {"agree": 1, "disagree": 0}, "mean_difference": 0.095, "mean_absolute_difference_as_percent_of_the_mean_size": 14.4, "mean_absolute_difference_in_changes_between_members_as_percent_of_their_mean_size": 3.8}, "dielectric-dependent r²SCAN hybrid against r²SCAN": {"on_each_member's_sign": {"agree": 2, "disagree": 0}, "on_each_pair's_order": {"agree": 1, "disagree": 0}, "mean_difference": 0.045, "mean_absolute_difference_as_percent_of_the_mean_size": 6.8, "mean_absolute_difference_in_changes_between_members_as_percent_of_their_mean_size": 11.5}}}]}